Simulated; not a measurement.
{"formula": "Na4Sc3CrTe8", "space_group": "R-3m", "property": "Bader charges", "method": {"name": "r²SCAN+rVV10, with Bader's analysis of the density", "program": "our DFT code", "known_error": "In our tests on over 100 crystals, our DFT code's and VASP's mean charges of an element differed by 0.01 e in the median, and by about 0.3 e at most, in perchlorates, where our DFT code's match a calculation with all the electrons."}, "notes": ["Sites are numbered by element in the order of the structure's list, and are given only where an element's atoms differ by 0.05 e or more.", "A Bader charge is not an oxidation state: in a salt it's usually smaller, and in an alloy it also counts how the atoms share the space.", "Our own script averages the atoms' charges, and gives any maximum of the density on a bond between two like atoms of a non-metal or metalloid to those atoms.", "The values leave out spin–orbit coupling.", "The remaining notes are on the crystal's structure and ground state.", "The ground state's band edges weren't searched for again with spin–orbit coupling, so its gap with that may be too wide. The ground state's two gaps alone don't show whether spin–orbit coupling has inverted the bands.", "Without a U, the gap in r²SCAN+rVV10 of a compound with moments on an open d shell can be several times too narrow.", "With spin–orbit coupling a gap in r²SCAN+rVV10 is usually too narrow, unless the bands are inverted, so it needn't be nearer the real one than the gap without.", "r²SCAN+rVV10 can choose the wrong magnetic order, or give one to a crystal that really has none."], "structure": {"cell": {"a": 8.342, "c": 22.177}, "sites": [["Na", "3a", 0, 0, 0], ["Na", "9e", 0.5, 0, 0], ["Sc", "9d", 0.5, 0, 0.5], ["Cr", "3b", 0, 0, 0.5], ["Te", "6c", 0, 0, 0.2414], ["Te", "18h", 0.1609, 0.8391, 0.5723]], "relaxed_in": "r²SCAN+rVV10", "starting_structure": "a calculated one from the Alexandria database"}, "values": {"mean_charges_e": {"Na": 0.85, "Sc": 1.71, "Cr": 1.1, "Te": -1.2}, "charges_of_unlike_sites_e": {"Te1": -1.28, "Te2": -1.18}, "mean_basin_volumes_Å3": {"Na": 10.0, "Sc": 11.8, "Cr": 12.9, "Te": 44.7}}, "ground_state": {"method": "r²SCAN+rVV10", "program": "our DFT code", "energy_above_hull_meV_per_atom": 20, "magnetic_order": "antiferromagnetic"}, "run_times": {"this_property": ["Our DFT code, r²SCAN+rVV10 single point with Bader charges (32 atoms, 54 k-points, spin-polarised): 2.1 min on 16 vCPUs (Intel Xeon)."]}}